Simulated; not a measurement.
{"formula": "Ag2Nb(S2)(P2S6)", "space_group": "Pnma", "property": "relaxed structure and ground state", "method": {"name": "rVV10", "program": "VASP 6.6.1", "in_general": "The crystal is relaxed with density functional theory in VASP, a plane-wave PAW code, using rVV10, a nonlocal van der Waals functional, with spin. DFT starts from a learned potential's guess (PET-MAD or PET-OMat) where that lies near the starting structure, and from the starting structure too where the guess goes far. A few collinear magnetic orders are tried wherever a moment survives, and the relaxation keeps the starting symmetry unless such an order lowers it. All this is at 0 K, for perfectly ordered crystals, without zero-point energy, spin–orbit coupling or a Hubbard U. VASP gives the energies, forces and stresses, and our own optimiser moves the atoms and the cell, with the stress corrected for the finite cutoff."}, "values": {"volume_Å3_per_atom": 21.76, "density_g_per_cm3": 3.68, "formation_energy_eV_per_atom": -0.401, "band_gap_eV": 1.49, "least_direct_gap_eV": 1.55, "magnetic_order": "none"}, "structure": {"cell": {"a": 12.225, "b": 26.992, "c": 6.857}, "sites": [["Ag", "8d", 0.0767, 0.0517, 0.0012], ["Ag", "8d", 0.1581, 0.0405, 0.5495], ["Nb", "8d", 0.1395, 0.6962, 0.9838], ["P", "8d", 0.1136, 0.6075, 0.3248], ["P", "8d", 0.1662, 0.6078, 0.6443], ["S", "4c", 0.0307, 0.25, 0.0419], ["S", "4c", 0.1901, 0.25, 0.5138], ["S", "4c", 0.2879, 0.25, 0.7562], ["S", "4c", 0.4341, 0.25, 0.2139], ["S", "8d", 0.0114, 0.6656, 0.2699], ["S", "8d", 0.026, 0.6229, 0.7965], ["S", "8d", 0.04, 0.5383, 0.2948], ["S", "8d", 0.2483, 0.5407, 0.6918], ["S", "8d", 0.2326, 0.1664, 0.1956], ["S", "8d", 0.2526, 0.6228, 0.1681]], "relaxed_in": "rVV10", "starting_structure": "a measured one from the Crystallography Open Database", "before_relaxation": {"space_group": "Pnma", "cell": {"a": 12.219, "b": 26.372, "c": 6.752}, "sites": [["Ag", "8d", 0.0848, 0.0546, 0.0133], ["Ag", "8d", 0.1493, 0.0437, 0.5078], ["Nb", "8d", 0.1325, 0.6956, 0.9667], ["P", "8d", 0.1068, 0.6064, 0.3074], ["P", "8d", 0.1576, 0.6071, 0.6257], ["S", "4c", 0.0351, 0.25, 0.0604], ["S", "4c", 0.2002, 0.25, 0.4996], ["S", "4c", 0.2977, 0.25, 0.7404], ["S", "4c", 0.4388, 0.25, 0.1957], ["S", "8d", 0.005, 0.6645, 0.251], ["S", "8d", 0.0188, 0.6228, 0.7765], ["S", "8d", 0.0309, 0.5375, 0.2804], ["S", "8d", 0.2346, 0.5393, 0.6737], ["S", "8d", 0.2417, 0.1659, 0.1764], ["S", "8d", 0.2434, 0.6213, 0.1479]]}}, "measured": ["The calculation began from the structure of COD 1509676 (Wu and Bensch, Journal of Solid State Chemistry, 2008, doi:10.1016/j.jssc.2008.11.017)."], "notes_on_the_results": {"notes": ["Relaxed Ag₂Nb(S₂)(P₂S₆): space group Pnma, 104 atoms in the primitive cell, 21.76 Å³ per atom, 3.68 g/cm³", "Neighbours: Ag1 has 4 S (3 at 2.51 to 2.68 and 1 at 3.19 Å) and 2 Ag at 3.27 and 3.36 Å [AgS₄, with angles of 73 to 152°; 1 more S at 3.64 Å]. Ag2 has 5 S (4 at 2.60 to 2.71 and 1 at 3.11 Å) and 1 Ag at 3.27 Å. Nb has 8 S at 2.52 to 2.74 Å and 1 Nb at 2.90 Å. P1 and P2 have 3 S at 2.04 to 2.10 Å and 1 P at 2.28 Å. S1, S2, S3 and S4 have 1 S at 2.05 Å and 2 Nb at 2.52 to 2.55 Å. S5 and S9 have 1 P at 2.04 Å and 1 Nb at 2.64 to 2.65 Å (P–S–Nb 90 to 91°). S6 and S10 have 1 P at 2.05 Å, 1 Ag at 2.60 to 2.68 Å and 1 Nb at 2.73 to 2.74 Å. S7 has 1 P at 2.09 Å and 4 Ag (2 at 2.51 to 2.65 and 2 at 3.11 to 3.19 Å). S8 has 1 P at 2.10 Å and 3 Ag (1 at 2.52, 1 at 2.64 and 1 at 2.71 Å). The shortest Ag–P distance is 3.56 Å.", "DFT ends in this structure both from the starting structure and from a learned potential's guess.", "Formation energy: −0.401 eV per atom, from fcc Ag (space group Fm-3m), bcc Nb (space group Im-3m), black P (space group Cmce; measured enthalpies usually start from red P or else from white P, which lies higher) and orthorhombic S₈ (space group Fddd).", "Magnetism: no moments survive from a start with parallel spins.", "Band gap (rVV10): 1.49 eV, indirect, from Γ to a point near k = (0.12, 0, 0.21). At their nearest, the two edges' k-points lie 0.21 Å⁻¹ apart. The least direct gap is 1.55 eV, at a point near k = (0.04, 0, 0.16). Here k is in the reciprocal axes of the conventional cell."]}, "run_times": {"this_calculation": ["The learned potential PET-MAD, first guess at the structure, which DFT may not use (104 atoms): 31 s on 4 vCPUs (AMD EPYC).", "VASP, rVV10 single point, 3 runs (104 atoms): from 35 min (4 k-points, spin-polarised, light settings) to 1.7 h (12 k-points) on 32 vCPUs (AMD EPYC), summing to 3.2 h.", "The learned potential PET-OMat, finite-difference Hessian to precondition DFT's relaxation, 2 runs (104 atoms): 29 to 32 s each on 4 vCPUs (AMD EPYC).", "VASP, rVV10 relaxation, 2 runs (104 atoms, 4 k-points): 3.3 h (8 steps) and 4.6 h (10 steps) on 32 vCPUs (AMD EPYC).", "VASP, rVV10 single point with band energies (104 atoms, 6 k-points, bands at 56 k-points): 3.5 h on 32 vCPUs (AMD EPYC).", "Together these used 466 vCPU-hours."]}}